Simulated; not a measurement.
{"material": "amorphous Zn₆₂Sn₃₈ oxide", "family": "amorphous oxide semiconductors", "design": {"base": "Zn", "second": "Sn", "second_percent": 38, "third": null, "third_percent": 0, "fourth": null, "fourth_percent": 0}, "nominal_atomic_percent": {"O": 57.98, "Sn": 15.97, "Zn": 26.05}, "method": "One cell of this glass, which learned potentials quenched from the melt and DFT then relaxed. One cell's values scatter about the glass's. Springs kept the hot anions from pairing. So fast a quench leaves more disorder than a real glass has, and the composition may really crystallise or unmix. VASP then calculated the cells in r²SCAN+rVV10 at one k-point, without spin. A cell counts as relaxed if no force is over 0.15 eV/Å. A learned potential proposes how the ions follow a strain or a field, and directions in which it slides are pinned. That can leave one cell's modulus a fifth too high. The moduli are Voigt's averages, an upper bound. Neighbours are counted within 1.32 times the cation's usual distance to its three nearest anions, and their means are over the cations. The mean bond length averages each kind of bond's median. The formation energy is from the elements' crystals and molecules, whose runs had their own cutoff and k-meshes, with no correction. The electrons' responses are plain r²SCAN's. The spectrum is of independent electrons on a finer mesh, with the empty bands raised by HSE06's shift. Tauc's line is fitted where α is 30,000 to 200,000 per cm, and no gap is given where it ends well below the cells' lowest transitions. The index is at 633 nm, from ε∞ in a finite field, with that spectrum's dispersion.", "check_against_measurements": {"summary": "Against measurements on dense films and bulk glasses of oxides and oxynitrides, this method's mean error, and its root-mean-square error in a change, were: density 1% low and 5% (45 cases); Young's modulus 18% low and 21% (29 cases); index 1% high and 3% (34 cases); dielectric constant κ 3% low and 37% (76 cases); Tauc gap 13% low and 23% (31 cases, and 1 with no value). Over amorphous materials of all sorts, they were 1% high and 2% for 50 bond lengths, and 1% high and 13% for 53 coordination numbers. No formation energy or thermal conductivity was compared.", "properties": {"density": {"bar": "met", "least_change_taken_as_resolved": "12%"}, "Young's modulus": {"bar": "missed, with an error in a change of 21% (23% among films), against a bar of 11% and 64% for predicting no change", "least_change_taken_as_resolved": "26%"}, "refractive index": {"bar": "missed, with an error in a change of 4.1% among films, against a bar of 3.5% and 19% for predicting no change", "least_change_taken_as_resolved": "7%"}, "dielectric constant κ": {"bar": "missed, with an error in a change of 37% (45% among films), against a bar of 15% and 90% for predicting no change", "least_change_taken_as_resolved": "57%"}, "mean bond length": {"bar": "missed, with an error in a change of 2.7% among films, against a bar of 2% and 22% for predicting no change", "least_change_taken_as_resolved": "4%"}, "mean coordination number": {"bar": "missed, with an error in a change of 13% (15% among films), against a bar of 10% and 69% for predicting no change", "least_change_taken_as_resolved": "17%"}}}, "atoms_in_the_cell": {"O": 58, "Sn": 16, "Zn": 26}, "density_g_per_cm3": 6.005, "youngs_modulus_gpa": 104.066, "mean_coordination": 4.714, "mean_bond_length_angstrom": 2.017, "formation_energy_ev_per_atom": -1.661, "bulk_modulus_gpa": 105.048, "shear_modulus_gpa": 38.979, "failures": [], "structure_from_the_learned_potential": {"cubic_cell_side_angstrom": 10.786, "positions_angstrom": {"O": [[2.773, 3.429, 9.602], [3.467, 2.84, 4.506], [10.781, 4.496, 0.453], [9.721, 0.228, 9.585], [2.434, 2.251, 1.698], [0.528, 2.815, 3.63], [7.679, 0.928, 2.972], [10.213, 6.459, 2.801], [3.956, 0.215, 9.979], [4.758, 8.106, 4.506], [5.21, 5.628, 10.011], [5.987, 3.727, 7.663], [4.168, 1.504, 7.181], [5.177, 4.941, 5.167], [1.994, 5.113, 2.778], [0.469, 4.661, 8.396], [8.951, 3.718, 6.611], [2.881, 6.111, 4.858], [8.588, 5.069, 8.784], [7.385, 6.613, 3.851], [9.604, 6.992, 0.034], [6.528, 10.651, 9.925], [4.7, 5.936, 2.189], [7.789, 2.786, 10.143], [2.187, 10.653, 4.587], [5.71, 6.793, 7.052], [10.61, 7.182, 8.209], [4.927, 10.746, 4.162], [0.257, 5.017, 5.524], [1.075, 1.879, 7.01], [2.039, 6.67, 10.664], [3.567, 9.372, 1.651], [0.4, 7.938, 5.342], [3.456, 4.372, 7.172], [8.549, 3.576, 3.299], [1.942, 9.984, 7.624], [6.281, 2.26, 5.083], [7.738, 8.111, 9.027], [5.101, 9.672, 7.336], [1.314, 0.952, 10.079], [5.054, 2.957, 10.676], [6.367, 8.765, 1.723], [8.574, 6.742, 6.325], [0.671, 9.11, 0.704], [9.425, 1.554, 5.126], [2.892, 7.299, 7.813], [5.374, 0.818, 1.452], [8.945, 9.763, 0.908], [0.194, 0.25, 2.72], [5.325, 3.466, 2.613], [7.683, 9.348, 5.82], [4.613, 8.431, 9.834], [1.813, 8.141, 3.156], [9.843, 2.004, 1.151], [7.574, 5.211, 0.931], [7.529, 1.316, 7.578], [9.329, 8.993, 3.347], [10.042, 10.004, 7.06]], "Sn": [[5.648, 4.633, 0.932], [7.816, 3.211, 8.223], [10.688, 0.238, 0.629], [3.477, 9.36, 3.645], [5.15, 9.801, 0.455], [9.967, 8.114, 1.618], [4.764, 3.092, 6.132], [5.763, 1.564, 3.264], [9.896, 5.497, 7.144], [9.587, 1.791, 3.123], [3.137, 1.855, 10.701], [1.001, 6.368, 4.129], [0.392, 0.371, 8.25], [0.341, 5.969, 9.935], [3.807, 4.673, 3.568], [3.926, 6.236, 6.491]], "Zn": [[8.653, 7.939, 4.766], [8.956, 8.402, 7.49], [0.086, 2.979, 5.553], [2.015, 1.555, 3.479], [7.998, 3.076, 5.067], [1.184, 8.154, 7.119], [2.232, 8.04, 1.188], [9.093, 3.687, 0.363], [4.566, 4.053, 8.996], [3.546, 9.58, 8.588], [8.25, 9.784, 9.867], [5.799, 0.553, 8.026], [1.059, 3.719, 1.825], [5.831, 7.356, 2.948], [5.972, 8.21, 8.321], [8.489, 5.4, 2.774], [3.66, 6.737, 9.67], [6.81, 6.079, 5.647], [8.531, 0.253, 6.243], [1.858, 3.432, 7.95], [5.811, 9.48, 5.529], [7.726, 9.896, 2.464], [7.872, 6.393, 10.027], [6.5, 1.601, 0.024], [2.73, 0.592, 6.332], [0.419, 9.543, 4.092]]}}, "structure_relaxed_by_dft": {"cubic_cell_side_angstrom": 10.778, "positions_angstrom": {"O": [[2.763, 3.455, 9.603], [3.452, 2.84, 4.511], [10.773, 4.489, 0.444], [9.706, 0.254, 9.561], [2.445, 2.254, 1.701], [0.53, 2.81, 3.622], [7.679, 0.923, 2.984], [10.213, 6.455, 2.781], [3.936, 0.209, 9.985], [4.727, 8.07, 4.539], [5.234, 5.627, 10.009], [5.986, 3.721, 7.657], [4.163, 1.52, 7.19], [5.177, 4.941, 5.145], [1.993, 5.109, 2.757], [0.467, 4.65, 8.383], [8.956, 3.7, 6.613], [2.86, 6.08, 4.856], [8.58, 5.066, 8.781], [7.381, 6.617, 3.842], [9.587, 6.981, 0.03], [6.508, 10.645, 9.909], [4.69, 5.927, 2.18], [7.774, 2.796, 10.146], [2.184, 10.64, 4.589], [5.717, 6.773, 7.065], [10.602, 7.174, 8.202], [4.928, 10.717, 4.158], [0.24, 5.02, 5.501], [1.073, 1.883, 7.002], [2.037, 6.666, 10.647], [3.569, 9.362, 1.661], [0.391, 7.932, 5.332], [3.461, 4.393, 7.17], [8.537, 3.568, 3.306], [1.941, 9.983, 7.624], [6.265, 2.254, 5.089], [7.736, 8.111, 9.016], [5.09, 9.677, 7.332], [1.314, 0.959, 10.064], [5.044, 2.951, 10.668], [6.362, 8.745, 1.717], [8.566, 6.723, 6.313], [0.672, 9.108, 0.685], [9.43, 1.538, 5.123], [2.894, 7.313, 7.801], [5.393, 0.804, 1.461], [8.929, 9.769, 0.893], [0.198, 0.248, 2.706], [5.316, 3.451, 2.611], [7.684, 9.324, 5.822], [4.612, 8.418, 9.835], [1.813, 8.132, 3.151], [9.82, 2.008, 1.147], [7.571, 5.207, 0.946], [7.538, 1.312, 7.582], [9.317, 8.98, 3.334], [10.05, 9.98, 7.05]], "Sn": [[5.652, 4.619, 0.937], [7.81, 3.212, 8.225], [10.674, 0.247, 0.619], [3.468, 9.34, 3.651], [5.144, 9.793, 0.457], [9.953, 8.115, 1.598], [4.754, 3.106, 6.13], [5.766, 1.554, 3.27], [9.89, 5.488, 7.136], [9.585, 1.785, 3.122], [3.132, 1.867, 10.684], [0.997, 6.363, 4.116], [0.395, 0.376, 8.234], [0.333, 5.963, 9.922], [3.798, 4.665, 3.555], [3.931, 6.262, 6.467]], "Zn": [[8.666, 7.921, 4.76], [8.943, 8.386, 7.477], [0.083, 2.984, 5.547], [2.036, 1.566, 3.489], [7.988, 3.058, 5.08], [1.175, 8.162, 7.111], [2.236, 8.035, 1.178], [9.069, 3.704, 0.388], [4.563, 4.059, 8.988], [3.537, 9.564, 8.591], [8.236, 9.798, 9.838], [5.793, 0.568, 8.023], [1.05, 3.711, 1.818], [5.823, 7.345, 2.947], [5.968, 8.209, 8.314], [8.502, 5.396, 2.787], [3.664, 6.722, 9.66], [6.808, 6.073, 5.637], [8.53, 0.242, 6.238], [1.869, 3.438, 7.934], [5.81, 9.458, 5.532], [7.714, 9.884, 2.466], [7.838, 6.39, 10.019], [6.51, 1.595, 0.04], [2.741, 0.59, 6.33], [0.417, 9.543, 4.089]]}}, "run_times": ["melt and quench on the learned potential PET-MAD-S 1.6 (with VASP's single points, to correct its pressure), 6 runs (100 atoms): 2,680 to 5,423 s each on 16 vCPUs (AMD EPYC, Intel Xeon).", "r²SCAN+rVV10 relaxation in VASP, 6 runs (100 atoms): 852 to 1,235 s each on 16 vCPUs (AMD EPYC, Intel Xeon).", "r²SCAN response to a field in VASP, 4 runs (100 atoms): 1,831 to 2,826 s each on 16 vCPUs (AMD EPYC, Intel Xeon).", "r²SCAN+rVV10 force constants in VASP, 4 runs (100 atoms): 1,451 to 2,367 s each on 16 vCPUs (AMD EPYC, Intel Xeon).", "r²SCAN+rVV10 elastic constants in VASP, 6 runs (100 atoms): 2,234 to 4,040 s each on 16 vCPUs (AMD EPYC, Intel Xeon).", "HSE06 levels in VASP, 4 runs (100 atoms): 333 to 401 s each on 16 vCPUs (AMD EPYC).", "r²SCAN optical spectrum in VASP, 4 runs (100 atoms): 1,549 to 1,960 s each on 16 vCPUs (AMD EPYC, Intel Xeon)."]}